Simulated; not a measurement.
{"material": "amorphous Si₅₀Li₃₂Al₁₈ oxide", "family": "silicate glasses and oxynitrides", "design": {"base": "Si", "second": "Al", "second_percent": 18, "third": "Li", "third_percent": 32, "fourth": null, "fourth_percent": 0, "nitrogen": 0}, "nominal_atomic_percent": {"Al": 7.41, "Li": 13.17, "O": 58.85, "Si": 20.58}, "method": "One cell of this glass, which learned potentials quenched from the melt and DFT then relaxed. One cell's values scatter about the glass's. Springs kept the hot anions from pairing. So fast a quench leaves more disorder than a real glass has, and the composition may really crystallise or unmix. VASP then calculated the cells in r²SCAN+rVV10 at one k-point, without spin. A cell counts as relaxed if no force is over 0.15 eV/Å. A learned potential proposes how the ions follow a strain or a field, and directions in which it slides are pinned. That can leave one cell's modulus a fifth too high. The moduli are Voigt's averages, an upper bound. Neighbours are counted within 1.32 times the cation's usual distance to its three nearest anions, and their means are over the cations. The mean bond length averages each kind of bond's median. The formation energy is from the elements' crystals and molecules, whose runs had their own cutoff and k-meshes, with no correction. The electrons' responses are plain r²SCAN's. The spectrum is of independent electrons on a finer mesh, with the empty bands raised by HSE06's shift. Tauc's line is fitted where α is 30,000 to 200,000 per cm, and no gap is given where it ends well below the cells' lowest transitions. The index is at 633 nm, from ε∞ in a finite field, with that spectrum's dispersion.", "check_against_measurements": {"summary": "Against measurements on dense films and bulk glasses of oxides and oxynitrides, this method's mean error, and its root-mean-square error in a change, were: density 1% low and 5% (45 cases); Young's modulus 18% low and 21% (29 cases); index 1% high and 3% (34 cases); dielectric constant κ 3% low and 37% (76 cases); Tauc gap 13% low and 23% (31 cases, and 1 with no value). Over amorphous materials of all sorts, they were 1% high and 2% for 50 bond lengths, and 1% high and 13% for 53 coordination numbers. No formation energy or thermal conductivity was compared.", "properties": {"density": {"bar": "met", "least_change_taken_as_resolved": "12%"}, "Young's modulus": {"bar": "missed, with an error in a change of 21% (23% among films), against a bar of 11% and 64% for predicting no change", "least_change_taken_as_resolved": "26%"}, "refractive index": {"bar": "missed, with an error in a change of 4.1% among films, against a bar of 3.5% and 19% for predicting no change", "least_change_taken_as_resolved": "7%"}, "dielectric constant κ": {"bar": "missed, with an error in a change of 37% (45% among films), against a bar of 15% and 90% for predicting no change", "least_change_taken_as_resolved": "57%"}, "Tauc gap": {"bar": "missed, with an error in a change of 23%, against a bar of 9% and 39% for predicting no change", "least_change_taken_as_resolved": "26%"}, "mean bond length": {"bar": "missed, with an error in a change of 2.7% among films, against a bar of 2% and 22% for predicting no change", "least_change_taken_as_resolved": "4%"}, "mean coordination number": {"bar": "missed, with an error in a change of 13% (15% among films), against a bar of 10% and 69% for predicting no change", "least_change_taken_as_resolved": "17%"}}}, "atoms_in_the_cell": {"Al": 7, "Li": 13, "O": 59, "Si": 21}, "density_g_per_cm3": 2.569, "youngs_modulus_gpa": 83.116, "mean_coordination": 4.0, "mean_bond_length_angstrom": 1.784, "formation_energy_ev_per_atom": -2.911, "static_dielectric_constant": 6.565, "refractive_index": 1.567, "tauc_gap_ev": 6.692, "bulk_modulus_gpa": 60.617, "shear_modulus_gpa": 32.685, "electronic_dielectric_constant": 2.426, "hse06_gap_between_levels_at_gamma_ev": 6.36, "failures": [], "structure_from_the_learned_potential": {"cubic_cell_side_angstrom": 10.579, "positions_angstrom": {"Al": [[1.767, 0.796, 5.913], [9.851, 7.976, 8.726], [8.027, 7.931, 3.747], [4.687, 2.124, 8.068], [4.424, 0.36, 1.39], [4.194, 9.65, 7.357], [6.581, 8.126, 9.127]], "Li": [[8.127, 5.18, 0.589], [1.2, 9.002, 0.546], [2.227, 7.029, 8.284], [4.42, 1.906, 4.126], [1.314, 10.124, 8.151], [5.83, 7.175, 1.428], [8.017, 3.238, 2.323], [4.357, 5.112, 9.169], [10.081, 0.567, 0.512], [9.147, 4.882, 3.839], [3.734, 5.013, 3.269], [9.597, 1.394, 4.012], [5.049, 4.233, 1.507]], "O": [[6.46, 8.596, 3.176], [5.115, 7.543, 10.071], [1.484, 9.073, 2.769], [8.645, 8.503, 5.284], [3.652, 5.087, 0.395], [0.583, 0.243, 4.741], [3.887, 8.508, 3.88], [0.25, 6.559, 8.336], [0.819, 1.442, 7.296], [4.504, 3.295, 6.764], [7.796, 4.281, 9.273], [5.365, 5.829, 2.762], [7.882, 10.507, 6.718], [1.261, 2.615, 9.651], [6.199, 5.789, 7.897], [1.004, 5.533, 0.848], [8.673, 5.682, 7.186], [3.33, 1.303, 8.783], [8.294, 10.075, 0.635], [2.78, 4.783, 5.06], [2.266, 0.964, 2.933], [0.328, 5.429, 5.95], [1.28, 0.062, 10.14], [2.69, 2.181, 5.325], [2.76, 6.731, 2.324], [10.251, 3.867, 8.011], [0.632, 5.105, 3.475], [2.082, 3.778, 7.402], [3.287, 9.064, 8.747], [1.172, 3.129, 1.887], [8.148, 8.145, 8.053], [9.366, 4.432, 1.827], [6.502, 1.628, 5.188], [7.717, 6.197, 4.009], [6.177, 4.084, 4.462], [3.677, 6.218, 7.539], [5.643, 9.768, 5.349], [7.784, 1.691, 9.893], [6.812, 3.697, 0.965], [7.59, 7.52, 0.051], [10.215, 9.204, 7.471], [5.529, 3.03, 9.269], [10.271, 0.513, 2.345], [3.157, 1.643, 0.761], [5.335, 0.594, 7.345], [5.921, 0.874, 0.774], [4.834, 0.224, 3.094], [5.451, 6.43, 5.417], [10.055, 8.37, 10.411], [2.45, 7.429, 10.408], [1.773, 7.194, 4.647], [8.994, 8.068, 2.295], [2.808, 10.107, 6.433], [3.774, 3.178, 2.771], [6.479, 9.858, 9.369], [3.801, 9.442, 0.799], [5.44, 8.221, 7.455], [8.563, 3.025, 4.304], [7.344, 3.514, 6.763]], "Si": [[8.731, 9.102, 6.76], [6.436, 0.345, 6.157], [0.931, 2.849, 8.074], [5.224, 9.411, 3.81], [7.236, 3.099, 5.188], [7.085, 0.292, 10.433], [2.481, 7.938, 3.389], [3.052, 3.533, 6.128], [1.404, 5.636, 4.797], [7.471, 4.779, 7.763], [6.928, 3.096, 10.074], [6.172, 5.695, 4.125], [0.354, 4.536, 1.942], [2.527, 6.1, 0.808], [10.238, 5.368, 7.409], [5.09, 6.656, 6.988], [0.938, 0.021, 3.175], [8.707, 8.475, 0.777], [2.23, 1.327, 9.953], [2.553, 2.373, 2.18], [3.769, 8.423, 10.135]]}}, "structure_relaxed_by_dft": {"cubic_cell_side_angstrom": 10.543, "positions_angstrom": {"Al": [[1.753, 0.785, 5.89], [9.826, 7.938, 8.698], [8.016, 7.901, 3.732], [4.673, 2.12, 8.033], [4.403, 0.371, 1.401], [4.193, 9.61, 7.319], [6.562, 8.09, 9.09]], "Li": [[8.077, 5.209, 0.591], [1.2, 8.973, 0.577], [2.2, 6.963, 8.278], [4.454, 1.918, 4.136], [1.356, 10.063, 8.137], [5.827, 7.171, 1.417], [7.978, 3.207, 2.326], [4.366, 5.066, 9.123], [10.039, 0.588, 0.484], [9.127, 4.865, 3.839], [3.715, 5.009, 3.268], [9.558, 1.386, 4.011], [5.023, 4.229, 1.496]], "O": [[6.454, 8.564, 3.144], [5.101, 7.522, 10.042], [1.47, 9.042, 2.732], [8.631, 8.485, 5.258], [3.628, 5.053, 0.367], [0.566, 0.232, 4.724], [3.878, 8.48, 3.852], [0.247, 6.512, 8.318], [0.818, 1.423, 7.278], [4.485, 3.288, 6.728], [7.781, 4.283, 9.262], [5.348, 5.819, 2.742], [7.879, 10.488, 6.7], [1.24, 2.618, 9.633], [6.164, 5.768, 7.89], [0.983, 5.514, 0.821], [8.624, 5.672, 7.151], [3.313, 1.32, 8.754], [8.262, 10.026, 0.642], [2.763, 4.783, 5.037], [2.258, 0.952, 2.918], [0.305, 5.401, 5.915], [1.278, 0.068, 10.129], [2.649, 2.187, 5.302], [2.741, 6.698, 2.309], [10.181, 3.832, 7.964], [0.619, 5.108, 3.447], [2.06, 3.779, 7.387], [3.282, 9.061, 8.717], [1.167, 3.122, 1.89], [8.125, 8.123, 8.026], [9.314, 4.409, 1.818], [6.472, 1.619, 5.162], [7.703, 6.176, 4.006], [6.162, 4.069, 4.446], [3.649, 6.182, 7.505], [5.648, 9.711, 5.337], [7.778, 1.685, 9.87], [6.776, 3.686, 0.976], [7.574, 7.465, 0.049], [10.21, 9.159, 7.445], [5.526, 3.024, 9.224], [10.216, 0.523, 2.329], [3.156, 1.653, 0.764], [5.32, 0.591, 7.32], [5.898, 0.874, 0.77], [4.835, 0.237, 3.098], [5.433, 6.413, 5.396], [10.036, 8.338, 10.377], [2.437, 7.41, 10.363], [1.75, 7.195, 4.631], [8.993, 8.021, 2.292], [2.822, 10.071, 6.38], [3.777, 3.172, 2.776], [6.463, 9.823, 9.327], [3.783, 9.414, 0.816], [5.421, 8.189, 7.433], [8.555, 3.012, 4.315], [7.308, 3.486, 6.762]], "Si": [[8.724, 9.078, 6.736], [6.425, 0.338, 6.138], [0.911, 2.834, 8.051], [5.221, 9.376, 3.793], [7.215, 3.085, 5.184], [7.065, 0.288, 10.4], [2.468, 7.916, 3.364], [3.028, 3.535, 6.107], [1.385, 5.633, 4.773], [7.438, 4.762, 7.75], [6.914, 3.089, 10.051], [6.155, 5.68, 4.106], [0.337, 4.522, 1.923], [2.508, 6.074, 0.788], [10.187, 5.339, 7.376], [5.064, 6.628, 6.964], [0.92, 0.021, 3.155], [8.691, 8.43, 0.777], [2.221, 1.337, 9.931], [2.549, 2.372, 2.187], [3.757, 8.407, 10.103]]}}, "run_times": ["melt and quench on the learned potential PET-MAD-S 1.6 (with VASP's single points, to correct its pressure), 6 runs (97 to 104 atoms): 5,881 to 8,848 s each on 4 vCPUs (AMD EPYC).", "r²SCAN+rVV10 relaxation in VASP, 6 runs (97 to 104 atoms): 221 to 488 s each on 16 vCPUs (AMD EPYC, Intel Xeon).", "r²SCAN response to a field in VASP, 4 runs (97 to 104 atoms): 452 to 1,067 s each on 16 vCPUs (AMD EPYC, Intel Xeon).", "r²SCAN+rVV10 force constants in VASP, 4 runs (97 to 104 atoms): 366 to 718 s each on 16 vCPUs (AMD EPYC, Intel Xeon).", "r²SCAN+rVV10 elastic constants in VASP, 6 runs (97 to 104 atoms): 483 to 1,088 s each on 16 vCPUs (AMD EPYC, Intel Xeon).", "HSE06 levels in VASP, 4 runs (97 to 104 atoms): 100 to 178 s each on 16 vCPUs (AMD EPYC).", "r²SCAN optical spectrum in VASP, 4 runs (97 to 104 atoms): 344 to 556 s each on 16 vCPUs (AMD EPYC).", "r²SCAN response to a field in VASP (again, by damped steps, as the Born charges had missed their sum rule) (100 atoms): 1,380 s on 16 vCPUs (AMD EPYC)."]}